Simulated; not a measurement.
{"formula": "C6H8MnO4S2", "space_group": "P2_12_12", "property": "shifts of the vibrations at Γ with pressure", "method": {"name": "harmonic modes at Γ, from force constants by displacements in r²SCAN+rVV10, in cells with 2% less and more volume, with the shape and atoms relaxed, in the same magnetic order", "program": "The DFT code, with our own scripts for the modes and their slopes", "known_error": "We haven't tested a magnet's slopes against measurement, but in 14 insulators without moments, half of 62 measured slopes, all under 10 cm⁻¹ per GPa, were met within 0.4."}, "notes": ["A Grüneisen parameter is −d ln ν/d ln V, and a slope is that times the frequency over the bulk modulus, both at zero pressure and 0 K.", "In our tests, two codes' Grüneisen parameters differed by up to 0.15 for lines above 170 cm⁻¹, and mostly by up to 0.4 for those from 90 to 150, and none under 90 was compared. For a line near 90 cm⁻¹ that pressure softens fast, they were −5.9 and −4.4.", "Polar modes are taken at their transverse frequencies.", "The remaining notes are on the crystal's structure and ground state.", "Without a U, the gap in r²SCAN+rVV10 of a compound with moments on an open d shell can be several times too narrow.", "r²SCAN+rVV10 can choose the wrong magnetic order, or give one to a crystal that really has none."], "structure": {"cell": {"a": 5.537, "b": 9.276, "c": 8.091}, "sites": [["Mn", "2a", 0, 0, 0.0146], ["H", "4c", 0.0141, 0.2916, 0.4046], ["H", "4c", 0.162, 0.6214, 0.2539], ["H", "4c", 0.1774, 0.9315, 0.5487], ["H", "4c", 0.2422, 0.0815, 0.4236], ["C", "4c", 0.0528, 0.7171, 0.2777], ["C", "4c", 0.1338, 0.9832, 0.431], ["C", "4c", 0.16, 0.2887, 0.1579], ["O", "4c", 0.2061, 0.1866, 0.0619], ["O", "4c", 0.2205, 0.9046, 0.834], ["S", "4c", 0.2464, 0.8731, 0.2623]], "relaxed_in": "r²SCAN+rVV10", "starting_structure": "a measured one from the Crystallography Open Database"}, "values": {"highest_mode_slope_cm-1_per_GPa": 9.4, "highest_mode_gruneisen_parameter": 0.06, "least_gruneisen_parameter_of_modes_from_50_cm-1": -0.04, "modes": [{"frequency_cm-1": 73, "symmetry": "B3", "allowed_in": "Raman and infrared", "gruneisen_parameter": 2.3, "slope_cm-1_per_GPa": 7.9, "kinetic_energy_and_motion": "C 38%, S 29%, O 16%; turns C₆H₈O₄S₂ groups"}, {"frequency_cm-1": 73, "symmetry": "B2", "allowed_in": "Raman and infrared", "gruneisen_parameter": 0.6, "slope_cm-1_per_GPa": 1.9, "kinetic_energy_and_motion": "C 42%, S 32%, O 16%"}, {"frequency_cm-1": 82, "symmetry": "B2", "allowed_in": "Raman and infrared", "gruneisen_parameter": 0.5, "slope_cm-1_per_GPa": 2.1, "kinetic_energy_and_motion": "O 45%, Mn 22%, C 18%; bends C₆H₈O₄S₂ groups"}, {"frequency_cm-1": 85, "symmetry": "A", "allowed_in": "Raman", "gruneisen_parameter": 0.9, "slope_cm-1_per_GPa": 3.5, "kinetic_energy_and_motion": "S 28%, O 25%, Mn 24%"}, {"frequency_cm-1": 89, "symmetry": "B3", "allowed_in": "Raman and infrared", "gruneisen_parameter": 1.5, "slope_cm-1_per_GPa": 6.2, "kinetic_energy_and_motion": "C 45%, S 23%; shifts C₆H₈O₄S₂ groups"}, {"frequency_cm-1": 93, "symmetry": "A", "allowed_in": "Raman", "gruneisen_parameter": 1.2, "slope_cm-1_per_GPa": 5.1, "kinetic_energy_and_motion": "O 58%, C 19%"}, {"frequency_cm-1": 107, "symmetry": "B3", "allowed_in": "Raman and infrared", "gruneisen_parameter": 1.2, "slope_cm-1_per_GPa": 5.9, "kinetic_energy_and_motion": "O 37%, Mn 23%, S 22%"}, {"frequency_cm-1": 116, "symmetry": "B1", "allowed_in": "Raman and infrared", "gruneisen_parameter": 0.0, "slope_cm-1_per_GPa": -0.1, "kinetic_energy_and_motion": "O 53%, C 25%, S 15%; turns C₆H₈O₄S₂ groups"}, {"frequency_cm-1": 122, "symmetry": "B2", "allowed_in": "Raman and infrared", "gruneisen_parameter": 1.4, "slope_cm-1_per_GPa": 8.2, "kinetic_energy_and_motion": "C 37%, O 33%, Mn 18%; turns C₆H₈O₄S₂ groups"}, {"frequency_cm-1": 126, "symmetry": "B3", "allowed_in": "Raman and infrared", "gruneisen_parameter": 0.8, "slope_cm-1_per_GPa": 4.8, "kinetic_energy_and_motion": "O 48%, C 23%, Mn 16%; bends C₆H₈O₄S₂ groups"}, {"frequency_cm-1": 128, "symmetry": "B2", "allowed_in": "Raman and infrared", "gruneisen_parameter": 1.0, "slope_cm-1_per_GPa": 5.9, "kinetic_energy_and_motion": "S 56%, O 17%, C 16%"}, {"frequency_cm-1": 141, "symmetry": "A", "allowed_in": "Raman", "gruneisen_parameter": 1.2, "slope_cm-1_per_GPa": 8.3, "kinetic_energy_and_motion": "S 34%, C 31%, O 18%"}, {"frequency_cm-1": 142, "symmetry": "B2", "allowed_in": "Raman and infrared", "gruneisen_parameter": 0.8, "slope_cm-1_per_GPa": 5.4, "kinetic_energy_and_motion": "C 31%, Mn 27%, O 20%; bends C₆H₈O₄S₂ groups"}, {"frequency_cm-1": 149, "symmetry": "B3", "allowed_in": "Raman and infrared", "gruneisen_parameter": 0.5, "slope_cm-1_per_GPa": 3.4, "kinetic_energy_and_motion": "S 39%, C 21%, O 19%; bends C₆H₈O₄S₂ groups"}, {"frequency_cm-1": 156, "symmetry": "A", "allowed_in": "Raman", "gruneisen_parameter": 0.9, "slope_cm-1_per_GPa": 6.6, "kinetic_energy_and_motion": "O 54%, S 24%, C 18%; bends C₆H₈O₄S₂ groups"}, {"frequency_cm-1": 157, "symmetry": "B1", "allowed_in": "Raman and infrared", "gruneisen_parameter": 1.8, "slope_cm-1_per_GPa": 13.1, "kinetic_energy_and_motion": "O 35%, S 27%, C 25%; bends C₆H₈O₄S₂ groups"}, {"frequency_cm-1": 158, "symmetry": "B3", "allowed_in": "Raman and infrared", "gruneisen_parameter": 0.7, "slope_cm-1_per_GPa": 5.5, "kinetic_energy_and_motion": "O 71%; bends C₆H₈O₄S₂ groups"}, {"frequency_cm-1": 167, "symmetry": "B2", "allowed_in": "Raman and infrared", "gruneisen_parameter": 1.1, "slope_cm-1_per_GPa": 9.1, "kinetic_energy_and_motion": "O 79%; bends C₆H₈O₄S₂ groups"}, {"frequency_cm-1": 167, "symmetry": "B1", "allowed_in": "Raman and infrared", "gruneisen_parameter": 0.6, "slope_cm-1_per_GPa": 4.4, "kinetic_energy_and_motion": "O 68%; bends C₆H₈O₄S₂ groups"}, {"frequency_cm-1": 176, "symmetry": "A", "allowed_in": "Raman", "gruneisen_parameter": 0.41, "slope_cm-1_per_GPa": 3.4, "kinetic_energy_and_motion": "O 48%, S 31%, C 17%; bends C₆H₈O₄S₂ groups"}, {"frequency_cm-1": 182, "symmetry": "B1", "allowed_in": "Raman and infrared", "gruneisen_parameter": 0.82, "slope_cm-1_per_GPa": 7.1, "kinetic_energy_and_motion": "S 40%, O 30%, C 26%; bends C₆H₈O₄S₂ groups"}, {"frequency_cm-1": 194, "symmetry": "B1", "allowed_in": "Raman and infrared", "gruneisen_parameter": 0.64, "slope_cm-1_per_GPa": 5.9, "kinetic_energy_and_motion": "S 49%, O 36%; bends C₆H₈O₄S₂ groups"}, {"frequency_cm-1": 199, "symmetry": "A", "allowed_in": "Raman", "gruneisen_parameter": 0.74, "slope_cm-1_per_GPa": 7.0, "kinetic_energy_and_motion": "O 41%, Mn 20%, C 19%; bends C₆H₈O₄S₂ groups"}, {"frequency_cm-1": 220, "symmetry": "B2", "allowed_in": "Raman and infrared", "gruneisen_parameter": 0.53, "slope_cm-1_per_GPa": 5.6, "kinetic_energy_and_motion": "Mn 42%, S 26%"}, {"frequency_cm-1": 221, "symmetry": "A", "allowed_in": "Raman", "gruneisen_parameter": 0.71, "slope_cm-1_per_GPa": 7.4, "kinetic_energy_and_motion": "O 32%, Mn 27%, S 22%"}, {"frequency_cm-1": 222, "symmetry": "B3", "allowed_in": "Raman and infrared", "gruneisen_parameter": 0.38, "slope_cm-1_per_GPa": 4.0, "kinetic_energy_and_motion": "Mn 47%, O 24%, S 19%"}, {"frequency_cm-1": 235, "symmetry": "B1", "allowed_in": "Raman and infrared", "gruneisen_parameter": 0.71, "slope_cm-1_per_GPa": 7.9, "kinetic_energy_and_motion": "Mn 44%, C 24%, O 17%"}, {"frequency_cm-1": 240, "symmetry": "B2", "allowed_in": "Raman and infrared", "gruneisen_parameter": 0.45, "slope_cm-1_per_GPa": 5.1, "kinetic_energy_and_motion": "Mn 32%, O 27%, S 23%"}, {"frequency_cm-1": 247, "symmetry": "A", "allowed_in": "Raman", "gruneisen_parameter": 1.15, "slope_cm-1_per_GPa": 13.5, "kinetic_energy_and_motion": "C 56%, H 34%; bends C₆H₈O₄S₂ groups"}, {"frequency_cm-1": 247, "symmetry": "B3", "allowed_in": "Raman and infrared", "gruneisen_parameter": 0.47, "slope_cm-1_per_GPa": 5.5, "kinetic_energy_and_motion": "Mn 38%, O 26%, C 17%"}, {"frequency_cm-1": 252, "symmetry": "B1", "allowed_in": "Raman and infrared", "gruneisen_parameter": 0.9, "slope_cm-1_per_GPa": 10.7, "kinetic_energy_and_motion": "C 51%, H 31%; bends C₆H₈O₄S₂ groups"}, {"frequency_cm-1": 307, "symmetry": "B2", "allowed_in": "Raman and infrared", "gruneisen_parameter": 0.75, "slope_cm-1_per_GPa": 10.9, "kinetic_energy_and_motion": "C 35%, H 30%, O 16%; bends C₆H₈O₄S₂ groups"}, {"frequency_cm-1": 310, "symmetry": "B1", "allowed_in": "Raman and infrared", "gruneisen_parameter": 0.56, "slope_cm-1_per_GPa": 8.2, "kinetic_energy_and_motion": "O 54%, S 20%, C 15%; bends C₆H₈O₄S₂ groups"}, {"frequency_cm-1": 313, "symmetry": "A", "allowed_in": "Raman", "gruneisen_parameter": 0.42, "slope_cm-1_per_GPa": 6.2, "kinetic_energy_and_motion": "O 48%, S 20%, C 17%; bends C₆H₈O₄S₂ groups"}, {"frequency_cm-1": 313, "symmetry": "B3", "allowed_in": "Raman and infrared", "gruneisen_parameter": 0.69, "slope_cm-1_per_GPa": 10.2, "kinetic_energy_and_motion": "C 46%, H 34%; bends C₆H₈O₄S₂ groups"}, {"frequency_cm-1": 314, "symmetry": "B2", "allowed_in": "Raman and infrared", "gruneisen_parameter": 0.56, "slope_cm-1_per_GPa": 8.3, "kinetic_energy_and_motion": "O 49%, C 20%; bends C₆H₈O₄S₂ groups"}, {"frequency_cm-1": 329, "symmetry": "B3", "allowed_in": "Raman and infrared", "gruneisen_parameter": 0.69, "slope_cm-1_per_GPa": 10.8, "kinetic_energy_and_motion": "O 53%, Mn 18%; bends C₆H₈O₄S₂ groups"}, {"frequency_cm-1": 344, "symmetry": "A", "allowed_in": "Raman", "gruneisen_parameter": 0.35, "slope_cm-1_per_GPa": 5.8, "kinetic_energy_and_motion": "H 32%, S 32%, C 20%; bends C₆H₈O₄S₂ groups"}, {"frequency_cm-1": 347, "symmetry": "B1", "allowed_in": "Raman and infrared", "gruneisen_parameter": 0.53, "slope_cm-1_per_GPa": 8.6, "kinetic_energy_and_motion": "H 37%, S 27%, C 25%; bends C₆H₈O₄S₂ groups"}, {"frequency_cm-1": 451, "symmetry": "B3", "allowed_in": "Raman and infrared", "gruneisen_parameter": 0.17, "slope_cm-1_per_GPa": 3.6, "kinetic_energy_and_motion": "C 44%, H 23%, S 16%; bends C₆H₈O₄S₂ groups"}, {"frequency_cm-1": 456, "symmetry": "B2", "allowed_in": "Raman and infrared", "gruneisen_parameter": 0.24, "slope_cm-1_per_GPa": 5.1, "kinetic_energy_and_motion": "C 45%, H 21%, S 18%; bends C₆H₈O₄S₂ groups"}, {"frequency_cm-1": 485, "symmetry": "B3", "allowed_in": "Raman and infrared", "gruneisen_parameter": 0.2, "slope_cm-1_per_GPa": 4.5, "kinetic_energy_and_motion": "O 45%, S 25%, C 18%; bends C₆H₈O₄S₂ groups"}, {"frequency_cm-1": 487, "symmetry": "B2", "allowed_in": "Raman and infrared", "gruneisen_parameter": 0.22, "slope_cm-1_per_GPa": 5.2, "kinetic_energy_and_motion": "O 45%, S 24%, C 19%; bends C₆H₈O₄S₂ groups"}, {"frequency_cm-1": 488, "symmetry": "A", "allowed_in": "Raman", "gruneisen_parameter": 0.27, "slope_cm-1_per_GPa": 6.3, "kinetic_energy_and_motion": "O 60%, S 21%; bends C₆H₈O₄S₂ groups"}, {"frequency_cm-1": 496, "symmetry": "B1", "allowed_in": "Raman and infrared", "gruneisen_parameter": 0.26, "slope_cm-1_per_GPa": 6.0, "kinetic_energy_and_motion": "O 56%, S 20%, C 17%; bends C₆H₈O₄S₂ groups"}, {"frequency_cm-1": 562, "symmetry": "B1", "allowed_in": "Raman and infrared", "gruneisen_parameter": 0.18, "slope_cm-1_per_GPa": 4.8, "kinetic_energy_and_motion": "C 43%, H 38%, O 17%; bends C₆H₈O₄S₂ groups"}, {"frequency_cm-1": 563, "symmetry": "A", "allowed_in": "Raman", "gruneisen_parameter": 0.24, "slope_cm-1_per_GPa": 6.4, "kinetic_energy_and_motion": "C 44%, H 39%, O 16%; bends C₆H₈O₄S₂ groups"}, {"frequency_cm-1": 566, "symmetry": "B2", "allowed_in": "Raman and infrared", "gruneisen_parameter": 0.15, "slope_cm-1_per_GPa": 4.1, "kinetic_energy_and_motion": "C 45%, H 33%, O 17%; bends C₆H₈O₄S₂ groups"}, {"frequency_cm-1": 566, "symmetry": "B3", "allowed_in": "Raman and infrared", "gruneisen_parameter": 0.18, "slope_cm-1_per_GPa": 4.8, "kinetic_energy_and_motion": "C 46%, H 33%, O 16%; bends C₆H₈O₄S₂ groups"}, {"frequency_cm-1": 644, "symmetry": "A", "allowed_in": "Raman", "gruneisen_parameter": 0.14, "slope_cm-1_per_GPa": 4.4, "kinetic_energy_and_motion": "C 57%, S 30%; stretches C–S"}, {"frequency_cm-1": 646, "symmetry": "B1", "allowed_in": "Raman and infrared", "gruneisen_parameter": 0.14, "slope_cm-1_per_GPa": 4.2, "kinetic_energy_and_motion": "C 56%, S 30%; stretches C–S"}, {"frequency_cm-1": 674, "symmetry": "B2", "allowed_in": "Raman and infrared", "gruneisen_parameter": 0.12, "slope_cm-1_per_GPa": 3.7, "kinetic_energy_and_motion": "C 47%, O 21%, H 18%"}, {"frequency_cm-1": 676, "symmetry": "B3", "allowed_in": "Raman and infrared", "gruneisen_parameter": 0.19, "slope_cm-1_per_GPa": 6.0, "kinetic_energy_and_motion": "C 48%, H 24%, S 18%"}, {"frequency_cm-1": 679, "symmetry": "A", "allowed_in": "Raman", "gruneisen_parameter": 0.1, "slope_cm-1_per_GPa": 3.2, "kinetic_energy_and_motion": "O 48%, C 46%; bends C₆H₈O₄S₂ groups"}, {"frequency_cm-1": 682, "symmetry": "B1", "allowed_in": "Raman and infrared", "gruneisen_parameter": 0.11, "slope_cm-1_per_GPa": 3.5, "kinetic_energy_and_motion": "O 50%, C 44%; bends C₆H₈O₄S₂ groups"}, {"frequency_cm-1": 684, "symmetry": "B3", "allowed_in": "Raman and infrared", "gruneisen_parameter": 0.08, "slope_cm-1_per_GPa": 2.7, "kinetic_energy_and_motion": "C 46%, O 39%; bends C₆H₈O₄S₂ groups"}, {"frequency_cm-1": 691, "symmetry": "B2", "allowed_in": "Raman and infrared", "gruneisen_parameter": 0.17, "slope_cm-1_per_GPa": 5.7, "kinetic_energy_and_motion": "C 47%, O 30%; bends C₆H₈O₄S₂ groups"}, {"frequency_cm-1": 784, "symmetry": "B3", "allowed_in": "Raman and infrared", "gruneisen_parameter": 0.12, "slope_cm-1_per_GPa": 4.5, "kinetic_energy_and_motion": "C 61%, S 15%; stretches C–S"}, {"frequency_cm-1": 785, "symmetry": "B2", "allowed_in": "Raman and infrared", "gruneisen_parameter": 0.14, "slope_cm-1_per_GPa": 5.1, "kinetic_energy_and_motion": "C 61%; stretches C–S"}, {"frequency_cm-1": 786, "symmetry": "A", "allowed_in": "Raman", "gruneisen_parameter": 0.14, "slope_cm-1_per_GPa": 5.1, "kinetic_energy_and_motion": "C 62%; stretches C–S"}, {"frequency_cm-1": 792, "symmetry": "B1", "allowed_in": "Raman and infrared", "gruneisen_parameter": 0.14, "slope_cm-1_per_GPa": 5.4, "kinetic_energy_and_motion": "C 62%; stretches C–S"}, {"frequency_cm-1": 835, "symmetry": "B3", "allowed_in": "Raman and infrared", "gruneisen_parameter": 0.14, "slope_cm-1_per_GPa": 5.6, "kinetic_energy_and_motion": "C 49%, H 47%; bends C₆H₈O₄S₂ groups"}, {"frequency_cm-1": 843, "symmetry": "B2", "allowed_in": "Raman and infrared", "gruneisen_parameter": 0.19, "slope_cm-1_per_GPa": 7.6, "kinetic_energy_and_motion": "H 51%, C 45%; bends C₆H₈O₄S₂ groups"}, {"frequency_cm-1": 874, "symmetry": "B1", "allowed_in": "Raman and infrared", "gruneisen_parameter": 0.02, "slope_cm-1_per_GPa": 0.7, "kinetic_energy_and_motion": "H 48%, C 47%; bends C₆H₈O₄S₂ groups"}, {"frequency_cm-1": 876, "symmetry": "A", "allowed_in": "Raman", "gruneisen_parameter": 0.09, "slope_cm-1_per_GPa": 3.8, "kinetic_energy_and_motion": "H 50%, C 45%; bends C₆H₈O₄S₂ groups"}, {"frequency_cm-1": 902, "symmetry": "B2", "allowed_in": "Raman and infrared", "gruneisen_parameter": 0.03, "slope_cm-1_per_GPa": 1.3, "kinetic_energy_and_motion": "C 52%, H 40%; bends C₆H₈O₄S₂ groups"}, {"frequency_cm-1": 909, "symmetry": "B3", "allowed_in": "Raman and infrared", "gruneisen_parameter": 0.09, "slope_cm-1_per_GPa": 3.8, "kinetic_energy_and_motion": "C 50%, H 40%; bends C₆H₈O₄S₂ groups"}, {"frequency_cm-1": 929, "symmetry": "B1", "allowed_in": "Raman and infrared", "gruneisen_parameter": 0.11, "slope_cm-1_per_GPa": 4.8, "kinetic_energy_and_motion": "C 43%, O 41%; stretches C–C"}, {"frequency_cm-1": 930, "symmetry": "A", "allowed_in": "Raman", "gruneisen_parameter": 0.11, "slope_cm-1_per_GPa": 4.9, "kinetic_energy_and_motion": "C 44%, O 42%; stretches C–C"}, {"frequency_cm-1": 932, "symmetry": "B2", "allowed_in": "Raman and infrared", "gruneisen_parameter": 0.12, "slope_cm-1_per_GPa": 5.2, "kinetic_energy_and_motion": "O 45%, C 44%; stretches C–C"}, {"frequency_cm-1": 934, "symmetry": "B3", "allowed_in": "Raman and infrared", "gruneisen_parameter": 0.12, "slope_cm-1_per_GPa": 5.4, "kinetic_energy_and_motion": "C 44%, O 42%; stretches C–C"}, {"frequency_cm-1": 941, "symmetry": "A", "allowed_in": "Raman", "gruneisen_parameter": 0.03, "slope_cm-1_per_GPa": 1.3, "kinetic_energy_and_motion": "C 53%, H 40%; bends C₆H₈O₄S₂ groups"}, {"frequency_cm-1": 942, "symmetry": "B1", "allowed_in": "Raman and infrared", "gruneisen_parameter": 0.08, "slope_cm-1_per_GPa": 3.5, "kinetic_energy_and_motion": "C 53%, H 40%; bends C₆H₈O₄S₂ groups"}, {"frequency_cm-1": 1047, "symmetry": "A", "allowed_in": "Raman", "gruneisen_parameter": 0.15, "slope_cm-1_per_GPa": 7.2, "kinetic_energy_and_motion": "C 72%, H 26%; stretches C–C"}, {"frequency_cm-1": 1049, "symmetry": "B1", "allowed_in": "Raman and infrared", "gruneisen_parameter": 0.16, "slope_cm-1_per_GPa": 7.9, "kinetic_energy_and_motion": "C 71%, H 27%; stretches C–C"}, {"frequency_cm-1": 1144, "symmetry": "B2", "allowed_in": "Raman and infrared", "gruneisen_parameter": 0.02, "slope_cm-1_per_GPa": 1.1, "kinetic_energy_and_motion": "H 92%; bends C₆H₈O₄S₂ groups"}, {"frequency_cm-1": 1149, "symmetry": "B3", "allowed_in": "Raman and infrared", "gruneisen_parameter": 0.03, "slope_cm-1_per_GPa": 1.6, "kinetic_energy_and_motion": "H 93%; bends C₆H₈O₄S₂ groups"}, {"frequency_cm-1": 1192, "symmetry": "B1", "allowed_in": "Raman and infrared", "gruneisen_parameter": 0.05, "slope_cm-1_per_GPa": 2.6, "kinetic_energy_and_motion": "H 85%; bends C₆H₈O₄S₂ groups"}, {"frequency_cm-1": 1194, "symmetry": "B3", "allowed_in": "Raman and infrared", "gruneisen_parameter": 0.01, "slope_cm-1_per_GPa": 0.8, "kinetic_energy_and_motion": "H 86%; bends C₆H₈O₄S₂ groups"}, {"frequency_cm-1": 1196, "symmetry": "A", "allowed_in": "Raman", "gruneisen_parameter": 0.01, "slope_cm-1_per_GPa": 0.8, "kinetic_energy_and_motion": "H 86%; bends C₆H₈O₄S₂ groups"}, {"frequency_cm-1": 1207, "symmetry": "B2", "allowed_in": "Raman and infrared", "gruneisen_parameter": 0.05, "slope_cm-1_per_GPa": 3.0, "kinetic_energy_and_motion": "H 87%; bends C₆H₈O₄S₂ groups"}, {"frequency_cm-1": 1230, "symmetry": "A", "allowed_in": "Raman", "gruneisen_parameter": 0.08, "slope_cm-1_per_GPa": 4.4, "kinetic_energy_and_motion": "H 87%; bends C₆H₈O₄S₂ groups"}, {"frequency_cm-1": 1232, "symmetry": "B1", "allowed_in": "Raman and infrared", "gruneisen_parameter": 0.03, "slope_cm-1_per_GPa": 1.9, "kinetic_energy_and_motion": "H 87%; bends C₆H₈O₄S₂ groups"}, {"frequency_cm-1": 1249, "symmetry": "B2", "allowed_in": "Raman and infrared", "gruneisen_parameter": -0.04, "slope_cm-1_per_GPa": -2.1, "kinetic_energy_and_motion": "H 77%, C 19%; bends C₆H₈O₄S₂ groups"}, {"frequency_cm-1": 1256, "symmetry": "A", "allowed_in": "Raman", "gruneisen_parameter": -0.01, "slope_cm-1_per_GPa": -0.3, "kinetic_energy_and_motion": "H 78%, C 18%; bends C₆H₈O₄S₂ groups"}, {"frequency_cm-1": 1257, "symmetry": "B3", "allowed_in": "Raman and infrared", "gruneisen_parameter": -0.01, "slope_cm-1_per_GPa": -0.6, "kinetic_energy_and_motion": "H 77%, C 19%; bends C₆H₈O₄S₂ groups"}, {"frequency_cm-1": 1264, "symmetry": "B1", "allowed_in": "Raman and infrared", "gruneisen_parameter": 0.02, "slope_cm-1_per_GPa": 1.4, "kinetic_energy_and_motion": "H 79%, C 17%; bends C₆H₈O₄S₂ groups"}, {"frequency_cm-1": 1307, "symmetry": "A", "allowed_in": "Raman", "gruneisen_parameter": -0.01, "slope_cm-1_per_GPa": -0.8, "kinetic_energy_and_motion": "H 80%, C 20%; bends C₆H₈O₄S₂ groups"}, {"frequency_cm-1": 1308, "symmetry": "B1", "allowed_in": "Raman and infrared", "gruneisen_parameter": -0.01, "slope_cm-1_per_GPa": -0.7, "kinetic_energy_and_motion": "H 80%, C 20%; bends C₆H₈O₄S₂ groups"}, {"frequency_cm-1": 1315, "symmetry": "B3", "allowed_in": "Raman and infrared", "gruneisen_parameter": 0.07, "slope_cm-1_per_GPa": 4.7, "kinetic_energy_and_motion": "H 79%, C 21%; bends C₆H₈O₄S₂ groups"}, {"frequency_cm-1": 1320, "symmetry": "B2", "allowed_in": "Raman and infrared", "gruneisen_parameter": 0.08, "slope_cm-1_per_GPa": 5.0, "kinetic_energy_and_motion": "H 78%, C 21%; bends C₆H₈O₄S₂ groups"}, {"frequency_cm-1": 1393, "symmetry": "B1", "allowed_in": "Raman and infrared", "gruneisen_parameter": 0.07, "slope_cm-1_per_GPa": 4.3, "kinetic_energy_and_motion": "C 50%, O 33%, H 17%; stretches C–O symmetrically"}, {"frequency_cm-1": 1395, "symmetry": "B3", "allowed_in": "Raman and infrared", "gruneisen_parameter": 0.06, "slope_cm-1_per_GPa": 3.9, "kinetic_energy_and_motion": "H 39%, C 38%, O 23%"}, {"frequency_cm-1": 1400, "symmetry": "A", "allowed_in": "Raman", "gruneisen_parameter": 0.02, "slope_cm-1_per_GPa": 1.6, "kinetic_energy_and_motion": "H 67%, C 22%; bends C₆H₈O₄S₂ groups"}, {"frequency_cm-1": 1401, "symmetry": "B2", "allowed_in": "Raman and infrared", "gruneisen_parameter": 0.07, "slope_cm-1_per_GPa": 4.9, "kinetic_energy_and_motion": "C 44%, O 28%, H 28%; stretches C–O symmetrically"}, {"frequency_cm-1": 1405, "symmetry": "A", "allowed_in": "Raman", "gruneisen_parameter": 0.06, "slope_cm-1_per_GPa": 4.2, "kinetic_energy_and_motion": "C 43%, O 29%, H 28%; stretches C–O symmetrically"}, {"frequency_cm-1": 1412, "symmetry": "B3", "allowed_in": "Raman and infrared", "gruneisen_parameter": 0.04, "slope_cm-1_per_GPa": 2.9, "kinetic_energy_and_motion": "H 56%, C 27%, O 17%; bends C₆H₈O₄S₂ groups"}, {"frequency_cm-1": 1413, "symmetry": "B2", "allowed_in": "Raman and infrared", "gruneisen_parameter": 0.05, "slope_cm-1_per_GPa": 3.4, "kinetic_energy_and_motion": "H 68%, C 21%; bends C₆H₈O₄S₂ groups"}, {"frequency_cm-1": 1416, "symmetry": "B1", "allowed_in": "Raman and infrared", "gruneisen_parameter": 0.05, "slope_cm-1_per_GPa": 3.1, "kinetic_energy_and_motion": "H 78%; bends C₆H₈O₄S₂ groups"}, {"frequency_cm-1": 1450, "symmetry": "B3", "allowed_in": "Raman and infrared", "gruneisen_parameter": 0.07, "slope_cm-1_per_GPa": 5.1, "kinetic_energy_and_motion": "H 93%; bends C₆H₈O₄S₂ groups"}, {"frequency_cm-1": 1450, "symmetry": "B2", "allowed_in": "Raman and infrared", "gruneisen_parameter": 0.07, "slope_cm-1_per_GPa": 4.5, "kinetic_energy_and_motion": "H 92%; bends C₆H₈O₄S₂ groups"}, {"frequency_cm-1": 1452, "symmetry": "B1", "allowed_in": "Raman and infrared", "gruneisen_parameter": 0.08, "slope_cm-1_per_GPa": 5.2, "kinetic_energy_and_motion": "H 91%; bends C₆H₈O₄S₂ groups"}, {"frequency_cm-1": 1460, "symmetry": "A", "allowed_in": "Raman", "gruneisen_parameter": 0.09, "slope_cm-1_per_GPa": 6.1, "kinetic_energy_and_motion": "H 93%; bends C₆H₈O₄S₂ groups"}, {"frequency_cm-1": 1582, "symmetry": "B2", "allowed_in": "Raman and infrared", "gruneisen_parameter": 0.04, "slope_cm-1_per_GPa": 2.8, "kinetic_energy_and_motion": "C 71%, O 26%; stretches C–O antisymmetrically"}, {"frequency_cm-1": 1589, "symmetry": "B3", "allowed_in": "Raman and infrared", "gruneisen_parameter": 0.04, "slope_cm-1_per_GPa": 2.7, "kinetic_energy_and_motion": "C 72%, O 27%; stretches C–O antisymmetrically"}, {"frequency_cm-1": 1591, "symmetry": "A", "allowed_in": "Raman", "gruneisen_parameter": 0.07, "slope_cm-1_per_GPa": 5.1, "kinetic_energy_and_motion": "C 71%, O 26%; stretches C–O antisymmetrically"}, {"frequency_cm-1": 1651, "symmetry": "B1", "allowed_in": "Raman and infrared", "gruneisen_parameter": 0.05, "slope_cm-1_per_GPa": 3.8, "kinetic_energy_and_motion": "C 69%, O 28%; stretches C–O antisymmetrically"}, {"frequency_cm-1": 3021, "symmetry": "B3", "allowed_in": "Raman and infrared", "gruneisen_parameter": 0.02, "slope_cm-1_per_GPa": 2.2, "kinetic_energy_and_motion": "H 94%; stretches C–H symmetrically"}, {"frequency_cm-1": 3023, "symmetry": "B1", "allowed_in": "Raman and infrared", "gruneisen_parameter": 0.01, "slope_cm-1_per_GPa": 1.8, "kinetic_energy_and_motion": "H 94%; stretches C–H symmetrically"}, {"frequency_cm-1": 3023, "symmetry": "A", "allowed_in": "Raman", "gruneisen_parameter": 0.01, "slope_cm-1_per_GPa": 0.7, "kinetic_energy_and_motion": "H 94%; stretches C–H symmetrically"}, {"frequency_cm-1": 3025, "symmetry": "B2", "allowed_in": "Raman and infrared", "gruneisen_parameter": 0.01, "slope_cm-1_per_GPa": 0.7, "kinetic_energy_and_motion": "H 94%; stretches C–H symmetrically"}, {"frequency_cm-1": 3028, "symmetry": "B2", "allowed_in": "Raman and infrared", "gruneisen_parameter": 0.06, "slope_cm-1_per_GPa": 8.6, "kinetic_energy_and_motion": "H 95%; stretches C–H symmetrically"}, {"frequency_cm-1": 3029, "symmetry": "A", "allowed_in": "Raman", "gruneisen_parameter": 0.06, "slope_cm-1_per_GPa": 8.5, "kinetic_energy_and_motion": "H 95%; stretches C–H symmetrically"}, {"frequency_cm-1": 3031, "symmetry": "B1", "allowed_in": "Raman and infrared", "gruneisen_parameter": 0.05, "slope_cm-1_per_GPa": 7.6, "kinetic_energy_and_motion": "H 95%; stretches C–H symmetrically"}, {"frequency_cm-1": 3032, "symmetry": "B3", "allowed_in": "Raman and infrared", "gruneisen_parameter": 0.05, "slope_cm-1_per_GPa": 6.8, "kinetic_energy_and_motion": "H 95%; stretches C–H symmetrically"}, {"frequency_cm-1": 3076, "symmetry": "B1", "allowed_in": "Raman and infrared", "gruneisen_parameter": 0.07, "slope_cm-1_per_GPa": 9.9, "kinetic_energy_and_motion": "H 91%; stretches C–H antisymmetrically"}, {"frequency_cm-1": 3077, "symmetry": "A", "allowed_in": "Raman", "gruneisen_parameter": 0.07, "slope_cm-1_per_GPa": 9.8, "kinetic_energy_and_motion": "H 91%; stretches C–H antisymmetrically"}, {"frequency_cm-1": 3085, "symmetry": "B3", "allowed_in": "Raman and infrared", "gruneisen_parameter": 0.07, "slope_cm-1_per_GPa": 9.6, "kinetic_energy_and_motion": "H 91%; stretches C–H antisymmetrically"}, {"frequency_cm-1": 3086, "symmetry": "B2", "allowed_in": "Raman and infrared", "gruneisen_parameter": 0.07, "slope_cm-1_per_GPa": 9.7, "kinetic_energy_and_motion": "H 91%; stretches C–H antisymmetrically"}, {"frequency_cm-1": 3090, "symmetry": "B1", "allowed_in": "Raman and infrared", "gruneisen_parameter": 0.06, "slope_cm-1_per_GPa": 9.4, "kinetic_energy_and_motion": "H 91%; stretches C–H antisymmetrically"}, {"frequency_cm-1": 3090, "symmetry": "A", "allowed_in": "Raman", "gruneisen_parameter": 0.07, "slope_cm-1_per_GPa": 9.5, "kinetic_energy_and_motion": "H 91%; stretches C–H antisymmetrically"}, {"frequency_cm-1": 3091, "symmetry": "B2", "allowed_in": "Raman and infrared", "gruneisen_parameter": 0.06, "slope_cm-1_per_GPa": 9.2, "kinetic_energy_and_motion": "H 91%; stretches C–H antisymmetrically"}, {"frequency_cm-1": 3092, "symmetry": "B3", "allowed_in": "Raman and infrared", "gruneisen_parameter": 0.06, "slope_cm-1_per_GPa": 9.4, "kinetic_energy_and_motion": "H 91%; stretches C–H antisymmetrically"}], "bulk_modulus_GPa": 21, "percent_change_of_axes_for_1_percent_of_volume": {"a": 0.73, "b": -0.03, "c": 0.3}}, "ground_state": {"method": "r²SCAN+rVV10", "program": "dft", "energy_above_hull_meV_per_atom": 157, "magnetic_order": "antiferromagnetic"}, "notes_on_the_results": {"notes": ["A separate calculation of its harmonic spectrum, by frozen waves, found no imaginary mode at its own wavevectors.", "The remaining notes are on the crystal's structure and ground state.", "Its volume ends 5% smaller than in the measured structure from which it began. The calculation leaves out thermal and zero-point expansion."]}, "run_times": {"this_property": ["r²SCAN+rVV10 relaxation in a fixed cell, 6 runs (42 atoms, 90 k-points, spin-polarised): from 56 s (2 steps) to 2.2 min (8 steps) on 16 vCPUs (AMD EPYC), summing to 9.8 min.", "r²SCAN+rVV10 finite-difference Γ-point phonons with their ground state, 3 runs (42 atoms, 24 k-points, spin-polarised): 11 to 35 min each on 16 vCPUs, summing to 60 min.", "Together these used 19 vCPU-hours."]}}